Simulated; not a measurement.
{"formula": "Sc2IrAuGa4", "space_group": "Amm2", "property": "orbital make-up of the electronic states", "method": {"name": "r²SCAN, with Löwdin's projections of the states", "program": "our DFT code", "known_error": "In our tests on 61 crystals, our DFT code and VASP agreed within 0.05 eV on a centre and 1 point on a share nine times in ten, but another choice of orbitals often changes a share by 10 to 60% of itself, and typically moves a centre by 0.1 eV, or by 0.3 for an early metal's d and 0.7 for a metal's p."}, "notes": ["Our DFT code projects the states on free atoms' orbitals, made orthogonal by Löwdin's method, and our own script averages over energy, so counts and shares are approximate.", "A shell's centre is the mean energy of the middle 80% of its filled states, over all its element's atoms, and its marks are the means around their 10% and 90% points. Its count includes its share of the bonds, so a formally empty shell has one too.", "Energies are from the Fermi level, and states are counted down to −12 eV, or −17 for Sc 3d, Ga 4s and Ga 4p. A shell may have gaps between its marks, so its centre is a mean and needn't be a level. Weight in a distant band can pull a mark far out, and the centre too.", "Densities of states are of both spins, and are converged to about 5%, except beside narrow peaks and in dips. Those at the Fermi level are averaged over about 0.1 eV, so beside a steep edge they take in its tail.", "The rest of the states lies in shells that aren't named, such as most elements' outer s, or in no orbital, as between the atoms. Most metals' empty p shells aren't projected on, so their neighbours' counts and shares take in part of that weight.", "The d shell of Sc is wide enough to take in part of the neighbours' states, so its weight in the filled states and at the Fermi level can be too high.", "These states are calculated without spin–orbit coupling, which would split Au 5d and Ir 5d."], "structure": {"cell": {"a": 6.588, "b": 4.231, "c": 9.805}, "sites": [["Sc", "2a", 0, 0, 0], ["Sc", "2b", 0.5, 0, 0.1678], ["Ir", "2a", 0, 0, 0.2858], ["Au", "2b", 0.5, 0, 0.8789], ["Ga", "4c", 0.1958, 0, 0.7093], ["Ga", "4c", 0.2936, 0, 0.4536]], "relaxed_in": "r²SCAN", "starting_structure": "a calculated one from the Open Quantum Materials Database"}, "values": {"filled_shells": {"Sc 3d": {"electrons_per_atom": 1.8, "centre_eV": -2.08, "lower_mark_eV": -6.4, "upper_mark_eV": -0.3}, "Ir 5d": {"electrons_per_atom": 8.1, "centre_eV": -2.78, "lower_mark_eV": -4.6, "upper_mark_eV": -1.1}, "Au 5d": {"electrons_per_atom": 9.4, "centre_eV": -5.78, "lower_mark_eV": -7.0, "upper_mark_eV": -4.1}, "Ga 4s": {"electrons_per_atom": 1.1, "centre_eV": -7.04, "lower_mark_eV": -9.8, "upper_mark_eV": -2.4}, "Ga 4p": {"electrons_per_atom": 2.4, "centre_eV": -3.51, "lower_mark_eV": -7.9, "upper_mark_eV": -0.7}}, "states_at_the_fermi_level_per_eV_per_atom": 0.36, "mean_states_per_eV_per_atom_in_ranges_from_the_fermi_level": {"−1.5 to 0 eV": 0.54, "−0.3 to 0 eV": 0.43, "0 to 0.3 eV": 0.3, "0 to 1.5 eV": 0.36}, "shares_at_the_fermi_level_percent": {"Sc 3d": 44, "Ga 4p": 31, "Ir 5d": 13, "Ga 4s": 3, "Au 5d": 2, "the rest": 7}, "states_at_the_fermi_level_per_eV_per_atom_of_its_element": {"Sc 3d": 0.64, "Ir 5d": 0.37, "Au 5d": 0.069, "Ga 4s": 0.02, "Ga 4p": 0.22}}, "ground_state": {"method": "r²SCAN", "program": "our DFT code", "energy_above_hull_meV_per_atom": 20, "magnetic_order": "none"}, "notes_on_the_results": {"notes": ["Within 1.5 eV of the Fermi level the density of states, per eV and atom and averaged over about 0.1 eV, is highest (0.78) at the upper end of that range. Within 1.5 eV of the Fermi level it is lowest (0.22) at +0.55 eV."]}, "run_times": {"this_property": ["Our DFT code, r²SCAN single point with density of states (8 atoms, 486 k-points, 2,890-point k-mesh for the density of states): 54 s on 16 vCPUs (AMD EPYC)."]}}